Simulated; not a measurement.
{"formula": "Sr2MgIr3Sb4", "space_group": "P-4m2", "property": "orbital make-up of the electronic states", "method": {"name": "r²SCAN, with Löwdin's projections of the states", "program": "our DFT code", "known_error": "In our tests on 61 crystals, our DFT code and VASP agreed within 0.05 eV on a centre and 1 point on a share nine times in ten, but another choice of orbitals often changes a share by 10 to 60% of itself, and typically moves a centre by 0.1 eV, or by 0.3 for an early metal's d and 0.7 for a metal's p."}, "notes": ["Our DFT code projects the states on free atoms' orbitals, made orthogonal by Löwdin's method, and our own script averages over energy, so counts and shares are approximate.", "A shell's centre is the mean energy of the middle 80% of its filled states, over all its element's atoms, and its marks are the means around their 10% and 90% points. Its count includes its share of the bonds, so a formally empty shell has one too.", "Energies are from the Fermi level, and states are counted down to −12 eV, or −17 for Sb 5s and Sb 5p. A shell may have gaps between its marks, so its centre is a mean and needn't be a level. Weight in a distant band can pull a mark far out, and the centre too.", "Densities of states are of both spins, and are converged to about 5%, except beside narrow peaks and in dips. Those at the Fermi level are averaged over about 0.1 eV, so beside a steep edge they take in its tail.", "The rest of the states lies in shells that aren't named, such as most elements' outer s, or in no orbital, as between the atoms. Most metals' empty p shells aren't projected on, so their neighbours' counts and shares take in part of that weight.", "The empty d shell of Sr is projected on for the shares, and not for the counts.", "The d shell of Sr is wide enough to take in part of the neighbours' states, so its weight at the Fermi level can be too high.", "These states are calculated without spin–orbit coupling, which would split Ir 5d and Sb 5p."], "structure": {"cell": {"a": 4.603, "c": 10.919}, "sites": [["Sr", "2g", 0, 0.5, 0.2558], ["Mg", "1a", 0, 0, 0], ["Ir", "1b", 0.5, 0.5, 0], ["Ir", "2g", 0, 0.5, 0.6155], ["Sb", "1c", 0.5, 0.5, 0.5], ["Sb", "1d", 0, 0, 0.5], ["Sb", "2g", 0, 0.5, 0.8578]], "relaxed_in": "r²SCAN", "starting_structure": "a calculated one from the Alexandria database"}, "values": {"filled_shells": {"Ir 5d": {"electrons_per_atom": 8.4, "centre_eV": -2.55, "lower_mark_eV": -4.8, "upper_mark_eV": -0.8}, "Sb 5s": {"electrons_per_atom": 1.6, "centre_eV": -10.09, "lower_mark_eV": -11.6, "upper_mark_eV": -5.5}, "Sb 5p": {"electrons_per_atom": 3.8, "centre_eV": -3.68, "lower_mark_eV": -6.0, "upper_mark_eV": -0.8}}, "states_at_the_fermi_level_per_eV_per_atom": 0.47, "mean_states_per_eV_per_atom_in_ranges_from_the_fermi_level": {"−1.5 to 0 eV": 0.67, "−0.3 to 0 eV": 0.54, "0 to 0.3 eV": 0.42, "0 to 1.5 eV": 0.31}, "shares_at_the_fermi_level_percent": {"Ir 5d": 41, "Sb 5p": 31, "Sr 4d": 14, "Sb 5s": 4, "the rest": 10}, "states_at_the_fermi_level_per_eV_per_atom_of_its_element": {"Sr 4d": 0.32, "Ir 5d": 0.64, "Sb 5s": 0.042, "Sb 5p": 0.36}}, "ground_state": {"method": "r²SCAN", "program": "our DFT code", "energy_above_hull_meV_per_atom": 95, "magnetic_order": "none"}, "notes_on_the_results": {"notes": ["Within 1.5 eV of the Fermi level the density of states, per eV and atom and averaged over about 0.1 eV, is highest (0.86) at −1.45 eV. It stays above half of that from −2.73 to +0.13 eV, which reaches beyond those 1.5 eV. Within 1.5 eV of the Fermi level it is lowest (0.23) at +1.15 eV."]}, "run_times": {"this_property": ["Our DFT code, r²SCAN single point with density of states, 2 runs (10 atoms, 256 k-points, 1,176-point k-mesh for the density of states): 34 to 37 s each on 16 vCPUs (AMD EPYC).", "Of these, the runs added for the analysis of the shells (methods run: r²SCAN) used 9.9 vCPU-minutes.", "Of these, the runs added for the analysis of the Fermi level (methods run: r²SCAN) used 9.1 vCPU-minutes.", "A calculation may also rest on runs that weren't added for it."]}}